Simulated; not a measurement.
{"material": "amorphous SiO₂/largely crystalline HfO₂ with an oxide layer of 75% Tc and 25% Nb", "family": "dipole layers between amorphous silica and largely crystalline hafnia", "design": {"dopant": "Nb", "codopant": "Tc", "share": 75}, "added_cations_1e14_per_cm2": {"Nb": 1.81, "Tc": 5.44}, "method": "Learned potentials made this structure. NEP89 quenched the two films, and PET-MAD relaxed them, and then, with every mass set to 25 u, melted the middle of the stack at 5000 K, held it at 3200 K for 4.5 ps, cooled it to 1400 K in 9 ps and then to 100 K, and relaxed it. r²SCAN at 500 eV (PAW, Γ point, dipole correction) then relaxed it for up to 12 steps, towards 0.12 eV/Å. Atoms tagged 0 stayed where the potentials put them, and those tagged 2 moved as one body. The undoped stacks' and crystalline oxides' values were calculated beforehand in the DFT code, with the same PAW files. A threshold shift is the vacuum step of a blank, which is the same stack with a layer of HfO₂, less this stack's. In trials with Tc alone, no chain of bonds joined the silica to the hafnia in 8 of 11 cells. The shift of such a cell is that of two separate faces with the oxide between them, and not of a bonded gate stack.", "check_against_measurements": "This method missed its check: for six elements, differences between mean shifts were 0.32 V off, where 0.25 was allowed and predicting no change gives 0.44. That supports a large change's direction, and not its size. The other quantities are unchecked. No measured shift was compared for Nb. No measured shift was compared for Tc.", "limits": "There is no silicon channel, gate metal or fixed charge, and the layer was put at the interface by hand. The potentials have no explicit long-range electrostatics. PET-MAD's energies favour large dipoles more than r²SCAN's do, so it probably exaggerates differences between layers. The slab's free faces can set its gap. The melt's height is fixed by an assumed volume for each oxide, which the added thickness mostly repeats.", "note": "This is one small glass. Its step scatters from glass to glass by 0.6 to 1.2 V, depending on the layer, so only the mean of many is a prediction. A state's shares are as the DFT code divides it among the atoms, and another division would give other shares.", "zero_of_the_shifts": "The blank only adds HfO₂ to HfO₂, which should shift nothing, yet its vacuum step lies 0.26 ± 0.05 V from that of the stack with no layer, for an unknown cause. So the zero of these shifts is unsure by about that much, and those from the blank were mostly more negative than the measured ones.", "left_out_of_the_mean_because": "the gap was under 0.2 eV", "r2SCAN": {"vacuum_step_hafnia_less_silica_eV": -0.102, "slab_gap_eV": 0.015, "highest_filled_state_shares": {"O": 0.95, "Si": 0.0, "Hf": 0.05, "Tc": 0.0, "Nb": 0.0}, "lowest_empty_state_shares": {"O": 0.43, "Si": 0.03, "Hf": 0.0, "Tc": 0.54, "Nb": 0.0}, "threshold_shift_V": -1.72, "largest_force_left_eV_per_angstrom": 0.041, "dopants": {"Nb": {"effective_coordination_number": 3.95, "oxygen_bond_angstrom": 1.89, "share_of_its_oxygens_on_Si": 0.12, "share_of_its_oxygens_on_Hf": 0.38}, "Tc": {"effective_coordination_number": 4.01, "oxygen_bond_angstrom": 1.734, "share_of_its_oxygens_on_Si": 0.23, "share_of_its_oxygens_on_Hf": 0.23}}, "Si_O_Si_bridges": 44, "oxygens_on_one_Si": 8, "O_O_bonds": 0}, "structure_from_the_learned_potentials": {"cell_angstrom": [10.5, 10.5, 32.0], "elements": "O O Si O O O O O O Si Si Si Si O O Si O Si O O O Si Si O O Si O O Si O O O O Si O Si Si O O Si O O O O O O O O Si O O O Si O O O O Si Si Si Si O Si Si O O O O O Si O O Hf O O Hf O Hf Hf O O O Hf Hf O O Hf O Hf O Hf O O O Hf O Hf O O O O O Hf O O O O O O O O O O O O O O O O Hf O O Hf Hf O O O Hf O O Hf Hf O O O Hf O O Hf Hf O Hf Hf Hf O O Tc Tc O O O O Nb O O O O Tc O Nb O O O O O O O O O O O Tc O O O O Tc Tc", "tags": "1100100101001000111011101110101010011110011010010110010101100001001110102121212121212111222222121111122122221112111121111112112222112222122121221111111111111111111111111111111111", "positions_angstrom": [[1.082, 1.16, 13.47], [4.26, 8.456, 10.094], [0.344, 5.976, 6.397], [9.718, 9.804, 5.586], [3.724, 3.595, 10.508], [4.152, 6.838, 8.084], [7.251, 0.693, 5.47], [8.855, 4.191, 11.51], [0.529, 8.757, 7.704], [6.223, 0.972, 10.87], [0.458, 9.596, 9.076], [3.5, 6.407, 6.657], [8.09, 9.035, 13.829], [6.832, 5.11, 6.947], [0.654, 3.058, 8.129], [5.507, 4.121, 6.815], [6.989, 10.409, 9.934], [9.398, 8.552, 11.299], [7.944, 5.559, 9.427], [6.113, 8.684, 8.09], [2.988, 2.038, 8.46], [4.254, 2.699, 9.25], [8.313, 5.698, 11.044], [4.323, 5.068, 6.2], [2.49, 7.038, 11.573], [2.857, 8.51, 10.937], [5.482, 7.688, 13.981], [5.189, 3.599, 8.323], [1.447, 1.977, 9.0], [5.562, 2.706, 5.943], [8.092, 9.024, 12.172], [8.28, 10.356, 7.673], [5.555, 0.242, 12.135], [6.818, 10.139, 8.356], [4.544, 0.043, 5.554], [5.407, 9.085, 14.874], [2.692, 2.9, 11.56], [8.014, 7.454, 14.234], [9.567, 9.157, 9.806], [5.759, 1.071, 6.107], [3.595, 9.379, 7.704], [6.933, 2.706, 14.953], [4.988, 1.494, 9.999], [9.48, 6.137, 7.327], [4.279, 10.235, 14.256], [8.721, 3.647, 7.677], [3.735, 7.748, 5.695], [1.694, 9.029, 9.96], [0.486, 8.895, 6.07], [1.557, 2.227, 10.611], [9.422, 6.919, 11.187], [1.92, 6.02, 6.875], [4.563, 8.34, 8.508], [7.138, 2.224, 11.321], [1.916, 9.595, 5.625], [7.152, 6.136, 12.126], [0.292, 7.362, 5.501], [6.722, 6.574, 13.687], [4.047, 0.261, 12.705], [8.717, 0.44, 6.202], [3.476, 9.358, 6.076], [0.119, 4.393, 5.918], [10.071, 3.192, 6.912], [8.624, 2.611, 11.837], [9.642, 1.796, 6.2], [0.574, 0.648, 8.7], [3.086, 9.644, 12.064], [9.334, 10.035, 14.227], [3.416, 1.762, 12.499], [8.234, 5.179, 7.814], [6.824, 9.774, 14.49], [5.866, 0.78, 7.703], [6.558, 5.944, 25.004], [3.798, 0.505, 17.981], [4.809, 7.058, 24.712], [4.53, 9.574, 22.452], [6.556, 4.572, 26.476], [4.841, 4.214, 22.283], [1.31, 3.281, 26.104], [10.108, 3.419, 22.338], [3.06, 4.572, 26.474], [5.1, 7.774, 21.908], [8.309, 8.531, 26.099], [5.005, 2.269, 18.158], [1.312, 9.786, 24.517], [6.692, 3.028, 22.104], [8.333, 4.269, 22.424], [7.914, 0.507, 16.471], [3.058, 5.944, 25.001], [3.058, 9.822, 26.476], [10.059, 0.698, 25.0], [10.059, 4.574, 26.476], [3.059, 2.131, 26.53], [6.559, 7.381, 26.528], [1.398, 4.387, 22.353], [1.31, 4.536, 24.52], [6.567, 6.793, 20.916], [1.253, 6.133, 21.1], [3.643, 8.201, 19.482], [5.12, 2.764, 20.058], [2.766, 5.635, 19.064], [8.307, 4.536, 24.521], [8.309, 3.28, 26.103], [10.327, 8.664, 22.216], [10.059, 2.133, 26.528], [3.058, 7.38, 26.526], [4.809, 1.809, 24.713], [10.059, 7.384, 26.527], [6.474, 0.178, 22.777], [9.542, 2.7, 16.235], [1.819, 1.377, 16.075], [8.307, 9.786, 24.516], [10.088, 0.558, 22.941], [2.684, 8.575, 22.082], [4.928, 10.316, 20.678], [0.581, 4.467, 17.815], [8.308, 7.06, 24.712], [3.155, 5.769, 22.855], [8.2, 0.531, 20.811], [5.09, 9.319, 18.729], [9.916, 5.861, 22.941], [3.079, 3.307, 22.317], [3.264, 6.924, 20.97], [6.558, 0.695, 25.003], [7.993, 8.041, 21.663], [9.66, 1.442, 11.234], [10.058, 9.824, 26.469], [1.31, 8.531, 26.1], [4.808, 9.782, 24.518], [1.31, 1.812, 24.713], [8.489, 9.883, 22.349], [1.309, 10.056, 22.412], [4.81, 4.534, 24.518], [6.56, 2.131, 26.529], [6.559, 9.822, 26.474], [4.809, 8.528, 26.102], [7.142, 2.836, 17.704], [8.308, 1.812, 24.712], [3.058, 0.695, 25.004], [9.866, 6.963, 21.284], [1.308, 7.061, 24.711], [6.364, 1.269, 20.815], [10.058, 5.946, 25.004], [4.81, 3.28, 26.102], [4.573, 1.897, 15.905], [8.341, 5.566, 20.798], [1.899, 4.183, 18.806], [0.933, 8.009, 15.613], [8.908, 2.052, 13.37], [3.059, 0.477, 22.92], [6.581, 5.585, 22.857], [1.099, 10.499, 20.378], [5.21, 3.772, 15.25], [2.925, 6.625, 14.164], [10.243, 8.176, 19.468], [0.38, 7.462, 14.103], [3.824, 4.247, 14.155], [0.438, 9.706, 18.955], [0.061, 9.455, 12.071], [3.218, 0.408, 16.167], [2.946, 3.005, 18.092], [1.312, 3.538, 20.297], [10.099, 8.607, 16.474], [1.554, 6.722, 16.502], [6.181, 0.699, 18.783], [9.842, 0.262, 18.284], [6.34, 5.259, 14.524], [1.727, 9.494, 17.885], [6.376, 7.93, 19.301], [2.054, 4.211, 12.335], [2.19, 9.267, 15.356], [7.959, 2.168, 16.317], [4.67, 5.723, 12.202], [5.039, 4.195, 16.982], [4.861, 5.521, 20.763], [5.0, 9.115, 16.435], [3.124, 5.7, 12.8], [10.14, 0.62, 12.91]]}, "structure_after_r2SCAN": {"cell_angstrom": [10.5, 10.5, 32.0], "elements": "O O Si O O O O O O Si Si Si Si O O Si O Si O O O Si Si O O Si O O Si O O O O Si O Si Si O O Si O O O O O O O O Si O O O Si O O O O Si Si Si Si O Si Si O O O O O Si O O Hf O O Hf O Hf Hf O O O Hf Hf O O Hf O Hf O Hf O O O Hf O Hf O O O O O Hf O O O O O O O O O O O O O O O O Hf O O Hf Hf O O O Hf O O Hf Hf O O O Hf O O Hf Hf O Hf Hf Hf O O Tc Tc O O O O Nb O O O O Tc O Nb O O O O O O O O O O O Tc O O O O Tc Tc", "tags": "1100100101001000111011101110101010011110011010010110010101100001001110102121212121212111222222121111122122221112111121111112112222112222122121221111111111111111111111111111111111", "positions_angstrom": [[1.003, 1.293, 13.39], [4.258, 8.482, 10.088], [0.344, 5.976, 6.397], [9.718, 9.804, 5.586], [3.702, 3.65, 10.456], [4.152, 6.838, 8.084], [7.251, 0.693, 5.47], [8.771, 4.283, 11.543], [0.529, 8.757, 7.704], [6.187, 1.012, 10.836], [0.458, 9.596, 9.076], [3.5, 6.407, 6.657], [8.036, 9.156, 13.808], [6.832, 5.11, 6.947], [0.654, 3.058, 8.129], [5.507, 4.121, 6.815], [6.977, 10.44, 9.929], [9.382, 8.622, 11.287], [7.949, 5.594, 9.408], [6.113, 8.684, 8.09], [2.975, 2.042, 8.438], [4.226, 2.717, 9.235], [8.267, 5.788, 11.025], [4.323, 5.068, 6.2], [2.434, 7.096, 11.545], [2.851, 8.54, 10.934], [5.41, 7.952, 13.844], [5.189, 3.599, 8.323], [1.443, 1.976, 8.992], [5.562, 2.706, 5.943], [8.1, 9.179, 12.148], [8.28, 10.356, 7.673], [5.522, 0.311, 12.115], [6.818, 10.139, 8.356], [4.544, 0.043, 5.554], [5.367, 9.3, 14.8], [2.648, 3.009, 11.519], [7.9, 7.58, 14.166], [9.551, 9.184, 9.785], [5.759, 1.071, 6.107], [3.595, 9.379, 7.704], [6.996, 3.116, 14.901], [4.938, 1.498, 9.974], [9.48, 6.137, 7.327], [4.233, 10.438, 14.224], [8.721, 3.647, 7.677], [3.735, 7.748, 5.695], [1.692, 9.061, 9.949], [0.486, 8.895, 6.07], [1.535, 2.272, 10.59], [9.394, 6.993, 11.201], [1.92, 6.02, 6.875], [4.563, 8.34, 8.508], [7.08, 2.291, 11.262], [1.916, 9.595, 5.625], [7.072, 6.318, 12.004], [0.292, 7.362, 5.501], [6.583, 6.777, 13.54], [3.999, 0.374, 12.65], [8.717, 0.44, 6.202], [3.476, 9.358, 6.076], [0.119, 4.393, 5.918], [10.071, 3.192, 6.912], [8.548, 2.693, 11.802], [9.642, 1.796, 6.2], [0.574, 0.648, 8.7], [3.066, 9.733, 12.019], [9.336, 10.11, 14.191], [3.386, 1.882, 12.47], [8.234, 5.179, 7.814], [6.813, 9.963, 14.46], [5.866, 0.78, 7.703], [6.659, 6.265, 24.761], [3.87, 0.843, 17.835], [4.91, 7.379, 24.47], [4.619, 9.869, 22.23], [6.658, 4.892, 26.234], [5.008, 4.534, 22.006], [1.412, 3.602, 25.862], [10.185, 3.714, 22.104], [3.161, 4.893, 26.232], [5.184, 8.073, 21.65], [8.411, 8.852, 25.857], [5.074, 2.561, 18.057], [1.413, 10.107, 24.275], [6.828, 3.347, 21.873], [8.439, 4.605, 22.188], [8.054, 0.876, 16.286], [3.159, 6.265, 24.759], [3.16, 10.142, 26.233], [10.16, 1.019, 24.757], [10.16, 4.895, 26.234], [3.16, 2.452, 26.288], [6.66, 7.702, 26.286], [1.389, 4.769, 22.106], [1.412, 4.856, 24.278], [6.672, 7.118, 20.656], [1.337, 6.496, 20.853], [3.672, 8.545, 19.246], [5.174, 3.066, 19.938], [2.856, 5.948, 18.839], [8.408, 4.857, 24.279], [8.411, 3.601, 25.861], [10.424, 8.99, 21.962], [10.16, 2.454, 26.286], [3.159, 7.701, 26.284], [4.91, 2.13, 24.471], [10.16, 7.704, 26.285], [6.581, 0.502, 22.542], [9.666, 3.077, 16.032], [1.887, 1.76, 15.888], [8.409, 10.106, 24.273], [10.2, 0.873, 22.692], [2.785, 8.88, 21.866], [5.046, 10.62, 20.471], [0.711, 4.795, 17.488], [8.41, 7.381, 24.47], [3.257, 6.081, 22.596], [8.315, 0.818, 20.578], [5.162, 9.63, 18.551], [10.047, 6.17, 22.675], [3.152, 3.75, 22.089], [3.358, 7.245, 20.706], [6.66, 1.016, 24.761], [8.091, 8.359, 21.418], [9.606, 1.545, 11.198], [10.16, 10.145, 26.227], [1.411, 8.852, 25.858], [4.91, 10.103, 24.276], [1.412, 2.133, 24.47], [8.606, 10.189, 22.131], [1.415, 10.368, 22.191], [4.911, 4.854, 24.276], [6.661, 2.452, 26.287], [6.661, 10.143, 26.232], [4.911, 8.849, 25.86], [7.336, 3.167, 17.639], [8.41, 2.132, 24.47], [3.16, 1.016, 24.762], [9.951, 7.308, 21.027], [1.41, 7.382, 24.469], [6.501, 1.564, 20.642], [10.159, 6.267, 24.762], [4.911, 3.601, 25.859], [4.58, 2.173, 15.722], [8.445, 5.896, 20.552], [1.967, 4.514, 18.556], [0.868, 8.306, 15.573], [8.826, 2.09, 13.324], [3.162, 0.81, 22.658], [6.663, 5.892, 22.592], [1.221, 10.798, 20.116], [5.186, 3.936, 15.198], [2.789, 6.91, 14.085], [10.384, 8.542, 19.231], [0.204, 7.609, 14.172], [3.66, 4.524, 14.153], [0.53, 10.076, 18.684], [0.057, 9.568, 12.023], [3.127, 0.623, 16.084], [3.028, 3.304, 17.926], [1.326, 3.935, 20.051], [10.09, 8.915, 16.527], [1.663, 7.147, 16.491], [6.277, 1.029, 18.586], [9.898, 0.67, 18.156], [6.148, 5.472, 14.345], [1.835, 9.967, 17.569], [6.469, 8.246, 19.048], [2.008, 4.322, 12.255], [2.006, 9.61, 15.108], [8.093, 2.543, 16.209], [4.616, 5.962, 12.261], [5.192, 4.457, 16.892], [4.977, 5.834, 20.49], [4.974, 9.313, 16.352], [3.075, 5.794, 12.883], [10.076, 0.694, 12.86]]}, "run_times": ["melt and quench of 2 cells with the learned potential PET-MAD, 64 runs (178 atoms): 2,289 to 5,426 s each on 4 vCPUs (AMD EPYC, Intel Xeon).", "r²SCAN relaxation, 127 runs (178 atoms): 216 to 880 s each on 16 vCPUs (AMD EPYC, Intel Xeon).", "HSE06 single point, 4 runs (178 atoms): 954 to 1,669 s each on 16 vCPUs (AMD EPYC, Intel Xeon)."]}